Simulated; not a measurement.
{"property": "how strain changes a hop's barrier", "host": "wurtzite GaN", "formula": "GaN", "defect": "Al on a site of Ga paired with a vacancy of Ga", "symbol": "Al_Ga–v_Ga", "method": "Plane-wave PAW DFT, in a supercell of 156 sites with one k-point away from Γ, Gaussian smearing of 0.01 eV and no symmetry, at 0 K and without vibrations, dispersion or spin–orbit coupling. The starts are the lowest form and the highest saddle of the lowest path for long-range travel that a search with elastic bands had found in r²SCAN, without strain and with an older build. That path keeps the vacancy within 4.5 Å of the guest. r²SCAN relaxed the atoms to 0.005 eV/Å without strain, and to 0.01 at each strain of the series. The saddle, to twice those forces, came from a minimum-mode search that tested its curvature and order once but not its ends, and was mostly followed by relaxations across that mode and our own Newton steps along it. HSE06 and PBEsol each moved the atoms again, without strain. Each method has its own lattice and elastic constants, and its cutoff's middle is 570 eV in r²SCAN, 510 eV in HSE06 and 510 eV in PBEsol. Each relaxed cell was searched for lower electronic states. A strained one starts from the unstrained structure and magnetic order, so another form may come lower under strain. Dipoles come from the stress less the perfect supercell's, averaged over the defect's own symmetry. Charged formation energies have Kumagai and Oba's correction, with r²SCAN's static permittivity and its slope in the strain. Their dipoles take the band edge's own slope, in place of the program's estimated offset. A barrier is a plain difference of energies.", "known_error": "This kind missed its check against measurements. The main methods missed five measured migration volumes, all small, by 93% of their mean size on average. Only one was in a host with a gap, germanium, where r²SCAN has the right sign but over twice the size. No saddle's anisotropy was checked. A migration volume can depend on the supercell's size, mostly in oxides and Ge. In r²SCAN a larger supercell changed 13 of 77 migration volumes by over 10% and 0.5 Å³, with a median of 19% among those. Ten of them were among the 32 in oxides, and two among the five in Ge.", "definitions": "Strain and stress are positive in tension. The conventional cell's a lies along x and its b in the plane of x and y, and tensors are listed as xx, yy, zz, yz, xz and xy. The elastic dipole is minus the formation energy's slope in the strain, with the atoms' chemical potentials fixed. The relaxation volume is that energy's slope in the pressure, where 1 Å³ is 6.24 meV/GPa. It's the crystal's change of volume at a fixed number of sites. An atom's listed neighbours are only its nearest, and may leave out bonds that are over about a tenth longer. So these volumes and the series leave out the new site that a vacancy's atom may take elsewhere, which its formation volume and enthalpy would include. A charged defect's values depend on where its electrons go, and have the Fermi level tied to the valence band's top unless they name the conduction band. Where a strain splits either edge, dipoles and slopes take its mean. The barrier is the saddle's energy over the lowest form's, which needn't lie beside it, and leaves out the defect's formation. The migration dipole is the saddle's less the mean over the lowest form's orientations, and a positive migration volume means that pressure raises the barrier. Under biaxial strain the crystal is a film on the named plane with a free face, and under uniaxial stress a bar along the named direction with free sides, both by linear elasticity. Slopes are for the printed orientation under each equivalent plane or direction. The series takes at each sign the one that lowers the energy most, as if the defect could turn, and does so for the form and the saddle separately, so it gives the easiest copy of this hop, which needn't be enough for long-range travel. The barrier's slopes hold only while a strain splits the lowest form's orientations by less than kT.", "notes": ["Another saddle on the path lay within 0.15 eV of this one, and could become the highest under strain.", "Another form lay within 0.15 eV of the lowest, and could fall below it under strain.", "This charge needn't be the stable one at a given Fermi level.", "Without strain, one such path runs only within one plane, or any equivalent one, and the search found none as low that spreads further."], "host_crystal": {"space_group": "P6_3mc", "a_b_c_Å": {"r²SCAN": [3.184, 3.184, 5.184], "HSE06": [3.185, 3.185, 5.178], "PBEsol": [3.183, 3.183, 5.185]}, "volume_per_atom_Å3": {"r²SCAN": 11.38, "HSE06": 11.37, "PBEsol": 11.37}, "bulk_modulus_GPa": {"r²SCAN": 196, "HSE06": 199, "PBEsol": 189}, "elastic_constants_in_r²SCAN_GPa": {"C11": 362, "C12": 133, "C13": 94, "C33": 400, "C44": 98, "C66": 115}, "band_gap_eV": {"r²SCAN": 2.37, "HSE06": 3.22, "PBEsol": 1.89}, "gap_under_pressure_meV_per_GPa": {"r²SCAN": 35.7, "HSE06": 38.6, "PBEsol": 34.9}}, "lowest_form": {"charge": -3, "net_spin_μB": 0, "structure_in_r²SCAN": {"point_group_within_0.1_Å": "m", "in_words": "One Al has 4 N at 1.80 to 1.95 Å, and lies on a site of Ga, which in the perfect crystal has 4 neighbours at a mean 1.95 Å. A site of Ga, which in the perfect crystal has 4 neighbours at a mean 1.95 Å, is empty, with 4 N at 2.13 to 2.21 Å from its middle.", "nearest_atoms_Å": ["Al -0.79 0.45 1.29", "N 0.74 -0.43 0.92", "N -2.37 -0.43 0.69", "N -0.81 2.27 0.69", "N -0.85 0.49 3.23", "N 0.79 -2.47 -1.98", "N -0.96 0.55 -1.99", "N 2.54 0.56 -1.98"]}, "Bader_charges_and_volumes_in_r²SCAN": "Al +2.50 e and 3.8 Å³; the perfect host's Ga +1.67 e and 9.2 Å³; the perfect host's N -1.67 e and 13.6 Å³", "elastic_dipole_eV": {"r²SCAN": [0.7, 0.6, 7.0, 0.3, -0.5, -0.1], "HSE06": [2.4, 2.3, 7.9, 0.3, -0.5, -0.1], "PBEsol": [0.5, 0.4, 6.8, 0.2, -0.4, -0.1]}, "relaxation_volume_Å3": {"r²SCAN": 2.3, "HSE06": 3.4, "PBEsol": 2.1}, "relaxation_volume_with_the_Fermi_level_at_the_conduction_band_Å3": {"r²SCAN": -14.9, "HSE06": -15.2, "PBEsol": -14.7}}, "saddle": {"charge": -3, "net_spin_μB": 0, "structure_in_r²SCAN": {"point_group_within_0.1_Å": "m", "in_words": "One Al lies between the sites, with 1 N at 1.76 Å. A site of Ga, which in the perfect crystal has 4 neighbours at a mean 1.95 Å, is empty, with 4 N at 1.93 to 2.12 Å from its middle. A site of Ga, which in the perfect crystal has 4 neighbours at a mean 1.95 Å, is empty, with 4 N at 1.94 to 2.12 Å from its middle.", "nearest_atoms_Å": ["Al 0.00 0.26 0.20", "N 0.00 -1.17 -0.82", "N -1.43 -0.08 1.82", "N 1.42 -0.08 1.83", "N 1.43 1.72 -0.67", "N -1.43 1.72 -0.67", "N 3.33 -1.13 -0.78", "N -3.34 -1.13 -0.79"]}, "Bader_charges_and_volumes_in_r²SCAN": "Al +2.48 e and 4.2 Å³", "elastic_dipole_eV": {"r²SCAN": [-11.6, 3.8, 4.0, 3.4, 0.0, 0.0], "HSE06": [-10.2, 5.4, 4.7, 3.4, 0.0, 0.0], "PBEsol": [-11.6, 3.1, 3.8, 3.2, 0.0, 0.0]}, "relaxation_volume_Å3": {"r²SCAN": -1.1, "HSE06": 0.0, "PBEsol": -1.3}, "relaxation_volume_with_the_Fermi_level_at_the_conduction_band_Å3": {"r²SCAN": -18.2, "HSE06": -18.6, "PBEsol": -18.1}}, "hop": {"largest_moves_between_its_ends": "Al by (3.1, 0.0, 0.0) Å", "barrier_eV": {"r²SCAN": 2.25, "HSE06": 2.31, "PBEsol": 2.04}, "migration_dipole_eV": {"r²SCAN": [-12.3, 3.1, -3.0, 3.4, 0.0, 0.0], "HSE06": [-12.5, 3.1, -3.2, 3.4, 0.0, 0.0], "PBEsol": [-12.0, 2.7, -3.0, 3.2, 0.0, 0.0]}, "migration_volume_Å3": {"r²SCAN": -3.3, "HSE06": -3.4, "PBEsol": -3.5}, "slopes_of_the_barrier": {"meV_per_%_of_biaxial_strain": {"(0 0 1)": {"r²SCAN": 77, "HSE06": 79, "PBEsol": 78}}, "meV_per_%_of_strain_under_uniaxial_stress": {"[1 0 0]": {"r²SCAN": 128, "HSE06": 130, "PBEsol": 124}, "[1 1 0], [0 1 0]": {"r²SCAN": -25, "HSE06": -24, "PBEsol": -23}}}, "classical_rates_with_an_assumed_prefactor_of_1e13_per_s": {"at_400_°C": {"log10_of_hops_per_s": {"r²SCAN": -3.9, "HSE06": -4.3, "PBEsol": -2.3}, "factor_at_1_GPa_of_pressure": {"r²SCAN": 1.4, "HSE06": 1.4, "PBEsol": 1.5}, "range_of_the_methods_in_decades": 2.1}, "at_1000_°C": {"log10_of_hops_per_s": {"r²SCAN": 4.1, "HSE06": 3.8, "PBEsol": 4.9}, "factor_at_1_GPa_of_pressure": {"r²SCAN": 1.2, "HSE06": 1.2, "PBEsol": 1.2}, "range_of_the_methods_in_decades": 1.1}}}, "agreement_of_the_methods": "Each of the defect's volumes and slopes has 3 methods. Of the 8 that aren't close to zero, they agree on every sign, and their range is a median 5% of the largest size.", "series_in_r²SCAN": {"hydrostatic_pressure": {"volume_change_%": [-1.5, 0.0, 1.5], "pressure_GPa": [3.05, 0.0, -2.84], "lowest_form": {"mean_distance_from_Al_to_its_4_nearest_N_Å": [1.882, 1.891, 1.9], "mean_distance_from_an_empty_site_of_Ga_to_its_neighbours_Å": [2.122, 2.155, 2.187]}, "saddle": {"mean_distance_from_Al_to_its_1_nearest_N_Å": [1.759, 1.765, 1.77], "mean_distance_from_an_empty_site_of_Ga_to_its_neighbours_Å": [1.988, 2.009, 2.029]}, "barrier_eV": [2.191, 2.254, 2.313]}, "biaxial_strain_on_(0 0 1)": {"strain_%": [-2.0, -1.0, 0.0, 1.0, 2.0], "stress_GPa": [-9.67, -4.67, 0.0, 4.32, 8.31], "volume_change_per_unit_strain": 1.53, "lowest_form": {"mean_distance_from_Al_to_its_4_nearest_N_Å": [1.871, 1.881, 1.891, 1.901, 1.911], "mean_distance_from_an_empty_site_of_Ga_to_its_neighbours_Å": [2.083, 2.119, 2.155, 2.191, 2.228]}, "saddle": {"mean_distance_from_Al_to_its_1_nearest_N_Å": [1.753, 1.759, 1.765, 1.77, 1.776], "mean_distance_from_an_empty_site_of_Ga_to_its_neighbours_Å": [1.965, 1.986, 2.009, 2.032, 2.054]}, "barrier_eV": [2.091, 2.174, 2.254, 2.329, 2.4]}, "uniaxial_stress_along_[1 0 0]_unless_another_is_named": {"strain_%": [-1.0, 0.0, 1.0], "stress_GPa": [-3.1, 0.0, 2.98], "volume_change_per_unit_strain": 0.52, "lowest_form": {"direction": ["[1 1 0]", null, "[1 0 0]"], "mean_distance_from_Al_to_its_4_nearest_N_Å": [1.887, 1.891, 1.894], "mean_distance_from_an_empty_site_of_Ga_to_its_neighbours_Å": [2.143, 2.155, 2.167]}, "saddle": {"direction": ["[1 0 0]", null, "[1 1 0]"], "mean_distance_from_Al_to_its_1_nearest_N_Å": [1.766, 1.765, 1.768], "mean_distance_from_an_empty_site_of_Ga_to_its_neighbours_Å": [2.001, 2.009, 2.017]}, "barrier_eV": [2.128, 2.254, 2.23]}}, "run_times": ["r²SCAN relaxation and search for lower states of the perfect supercell, in the DFT code (156 atoms): 181 s on 8 vCPUs (AMD EPYC).", "r²SCAN relaxation and search for lower states, in the DFT code (155 atoms): 245 s on 8 vCPUs (Intel Xeon).", "r²SCAN relaxations and searches for lower states under strain of the perfect supercell, in the DFT code, 4 runs (156 atoms): 207 to 513 s each on 8 vCPUs (AMD EPYC).", "r²SCAN relaxations and searches for lower states under strain, in the DFT code (155 atoms): 1,193 s on 8 vCPUs (AMD EPYC).", "r²SCAN saddle search and search for lower states, in the DFT code (155 atoms): 640 s on 8 vCPUs (AMD EPYC).", "r²SCAN saddle searches and searches for lower states under strain, in the DFT code (155 atoms): 887 s on 8 vCPUs (AMD EPYC).", "HSE06 relaxation and search for lower states of the perfect supercell, in the DFT code (156 atoms): 30 s on one H200.", "HSE06 relaxation and search for lower states, in the DFT code (155 atoms): 28 s on one H200.", "HSE06 saddle search and search for lower states, in the DFT code (155 atoms): 30 s on one H200.", "PBEsol relaxation and search for lower states of the perfect supercell, in the DFT code (156 atoms): 77 s on 8 vCPUs (AMD EPYC).", "PBEsol relaxation and search for lower states, in the DFT code (155 atoms): 78 s on 8 vCPUs (AMD EPYC).", "PBEsol saddle search and search for lower states, in the DFT code (155 atoms): 92 s on 8 vCPUs (AMD EPYC)."]}